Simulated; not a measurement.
{"property": "capture of carriers at a defect's level", "host": "wurtzite GaN", "formula": "GaN", "space_group": "P6_3mc", "defect": "Cd on a site of Ga next to an interstitial Ga", "symbol": "Cd_Ga–Ga_i", "level": "(+2/+1)", "method": "Every value is calculated by DFT, and not measured, in our plane-wave PAW DFT code. Each is under its method's name: the screened hybrid HSE06; DD-r²SCAN, which is r²SCAN with a share of 1/ε∞ = 0.184 of unscreened exact exchange; the middle-range hybrid HISS; or plain r²SCAN, whose gap is too narrow. The cell has 156 sites, on r²SCAN's lattice, with one mean-value k-point and smooth cutoffs centred on 480 eV (HSE06 and HISS) and 510 eV (DD-r²SCAN and r²SCAN). Each charge's start came from a search of many sites, shapes and spins in r²SCAN and HSE06, on an earlier build. HSE06 relaxed those starts. To find two states that a downhill path joins, one charge's structure is then given the other charge and relaxed. Each method relaxed both states at those spins, and followed each along the line through the minima, with closed shells kept unpolarised. Lower electronic states were searched for at both minima's structures, and not at the other points. The points take a looser SCF tolerance than the default, which moved a test's energy by under 0.2 meV. Where the carrier leaves its orbital on the defect, the difference of the two curves is extended as a straight line. Levels have Kumagai and Oba's correction (Phys. Rev. B 89, 195205), and count from that method's own band edges. The ions beyond the cell are added, as a second vibration that a point charge displaces, to the relaxation energies, Huang–Rhys factors, light, barriers and cross-sections. Cross-sections follow Alkauskas, Yan and Van de Walle (Phys. Rev. B 90, 075202), on each method's anharmonic curves. All take HSE06's electron–phonon coupling with the bands within 26 meV of the edge, uncorrected for the cell's charge, and a point charge's Sommerfeld factor at HSE06's harmonic mean mass. That analysis is by our own code. There is no spin–orbit coupling, dispersion term, vibrational entropy or narrowing of the gap by vibrations.", "lab_check": {"result": "This kind missed most of the marks that were set before it was compared with measurements. Only its levels passed. The figures are HSE06's, mostly for Si, Ge and GaN, and no gate oxide or silicon nitride was checked.", "levels": "Passed in HSE06 and DD-r²SCAN, and missed in the other two. 55 of 57 were found, and missed by 0.13 eV on average (10% of the gap), and by up to 0.67. DD-r²SCAN's missed by 0.13, HISS's by 0.18 and r²SCAN's by 0.28. Differences within a host missed by 0.14 eV, which is 90% of their mean size, though those over 0.2 eV had the right sign in 93% of pairs. The only three in oxides (Ga₂O₃ and ZnO) were all about 0.4 eV too shallow (34 to 71% of their depth). HSE06's gaps of GaN and AlN are 8% too narrow, and the other hybrids' 5 to 16% too wide. Oxides' gaps may be further off.", "relaxation_energies": "Missed. 20 were too large by 0.17 eV on average (53% of the measured mean), as an offset and not a factor, and the other hybrids' were larger still. In GaN about 0.07 eV of that comes from how the measured ones are defined. Changes within a host were good to 28%, and those over 0.1 eV had the right sign in 96% of pairs. Ten phonon energies were 37% too low, largely as they leave out the ions beyond the cell.", "light": "Missed. All 16 energies were too low, by 0.45 eV on average (17%; DD-r²SCAN's missed by 12% and HISS's by 11%) and by up to 1.3 in ZnO, though changes over 0.2 eV within a host all had the right sign. Ten widths in GaN were within 11% on average, but their order was unreliable.", "cross_sections": "Missed badly. 30 of 44 got a value. The 16 that release under three times their relaxation energy were off by a median factor of 10, and by up to 10⁵. The other 14 were off by a median factor of about 6,000, and by up to 10¹⁰ or more, nearly all too low, as were all 7 at attractive centres.", "barriers": "Missed. The cross-sections' own had a value for only 11, which missed by 0.02 eV on average, or as much as their size. Of the 16 classical barriers on the curves, 8 were under 0.1 eV, and the rest were 0.12 to 2.3 eV. So a high barrier or a small cross-section here doesn't show that the real capture is slow."}, "known_error": "A random sample, of 69 levels of 25 defects, was repeated in HSE06 in a cell about twice as large, at one k-point. In gaps over 2 eV the levels moved by 0.3% of the gap on average, the relaxation energies by 1.5% of their mean and the barriers by 5% of theirs. In narrower gaps those were 1.3%, 7% and 27%, the last mostly in a few cases. Cross-sections typically moved under twofold, but at worst by over 10⁵ (in Ge). By the later, fuller set of those repeats, about one in nine distances between the minima, and one in seven Huang–Rhys factors, moved by 10% or more. Searching 26 crossings in all coordinates changed their barriers by about 20% of their mean, and lowered 5 by over 0.1 eV. In a small cell, VASP's HSE06 repeated 172 sums of the two relaxation energies to 0.3% of their mean in the wider gaps, and to 0.5% in the narrower. In one more it ended in another electronic state, and was 55% higher. A barrier that rests on an extended curve is rough. Searching 61 defects again, with three times the random moves, found a lower state at 7 of their 183 stable charges (4%).", "definitions": "Q is the mass-weighted distance along the straight line from the higher charge's minimum (x = 0) to the lower's (x = 1). A charge's relaxation energy is its energy at the other's structure above its own minimum. Its phonon energy is from the cell's curvature along Q about that minimum, and its Huang–Rhys factor counts the phonons in its relaxation. A barrier on the curves is the least classical energy at which the two states meet, with the carrier at its band's edge. Tunnelling or a crossing off the line can make a real activation energy far lower, and a repulsive centre's field adds to it. Marcus's is (released − λ)²/4λ, for the mean relaxation energy λ, where the two are within twofold. A capture is inverted if it releases more than the final charge's relaxation energy. Light's energies are vertical ones, between the level and that band's edge. They're given where they lie in the gap and both charges keep the carrier on the defect, and don't show that it glows. A width is at half height, for a Gaussian. It takes one vibration along the line for all those in the cell, and so is narrower than they would give wherever soft and stiff ones both take part. A cross-section is for direct capture by many phonons alone, into one final structure, and is the coefficient over √(3kT/m), with the density-of-states mass. It leaves out capture through excited or hydrogen-like states, other vibrations, Auger capture and light, so a real one can be far larger. The carrier is taken to be in its band, though many oxides trap holes by themselves. A host's atom between the sites, with an empty site beside it, has sometimes just swung aside by about 1 Å, with its bonds whole. A small v is a vacancy.", "notes_with_values_in_HSE06_unless_they_name_another_method": ["Some of these results are doubtful; see the notes after them."], "band_gap_eV": {"HSE06": 3.21, "DD-r²SCAN": 3.69, "HISS": 4.06, "r²SCAN": 2.36}, "level_above_valence_band_eV": {"HSE06": 2.44, "DD-r²SCAN": 2.6, "HISS": 2.77, "r²SCAN": 1.81}, "distance_between_the_minima_u½Å": {"HSE06": 4.11, "DD-r²SCAN": 4.1, "HISS": 3.69, "r²SCAN": 3.93}, "longest_move_of_an_atom_Å": {"HSE06": 0.23, "DD-r²SCAN": 0.24, "HISS": 0.2, "r²SCAN": 0.22}, "part_of_each_relaxation_energy_from_ions_beyond_the_cell_eV": 0.14, "states": [{"charge": 2, "net_spin_μB": 0, "structure_in_HSE06": "One Ga lies between the sites, with 5 N at 1.94 to 2.38 Å, 1 Cd at 2.42 Å and 5 Ga at 2.44 to 2.72 Å. One Cd lies 0.49 Å from a 4-fold site of Ga, with 4 N at 2.01 to 2.45 Å and 1 Ga at 2.42 Å. Those two atoms are 2.42 Å apart.", "relaxation_energy_eV": {"HSE06": 0.76, "DD-r²SCAN": 0.78, "HISS": 0.8, "r²SCAN": 0.68}, "phonon_energy_meV": {"HSE06": 19, "DD-r²SCAN": 19, "HISS": 21, "r²SCAN": 18}, "Huang_Rhys_factor": {"HSE06": 35.0, "DD-r²SCAN": 36.0, "HISS": 34.0, "r²SCAN": 31.0}}, {"charge": 1, "net_spin_μB": 1, "structure_in_HSE06": "One Ga lies between the sites, with 3 N at 1.93 to 2.02 Å, 1 Cd at 2.43 Å and 5 Ga at 2.46 to 2.60 Å. One Cd lies 0.38 Å from a 4-fold site of Ga, with 4 N at 2.06 to 2.59 Å and 1 Ga at 2.43 Å. Those two atoms are 2.43 Å apart.", "relaxation_is_a_rough_one_from_an_extended_curve_in": "HSE06, DD-r²SCAN and r²SCAN", "relaxation_energy_eV": {"HSE06": 0.81, "DD-r²SCAN": 0.91, "HISS": 0.96, "r²SCAN": 0.74}, "phonon_energy_meV": {"HSE06": 20, "DD-r²SCAN": 21, "HISS": 24, "r²SCAN": 20}, "Huang_Rhys_factor": {"HSE06": 34.0, "DD-r²SCAN": 38.0, "HISS": 36.0, "r²SCAN": 32.0}}], "electron_capture": {"reaction": "Cd_Ga–Ga_i(+2) + e⁻ → Cd_Ga–Ga_i(+1)", "centre": "attractive", "energy_released_eV": {"HSE06": 0.77, "DD-r²SCAN": 1.09, "HISS": 1.29, "r²SCAN": 0.56}, "barrier_rests_on_an_extended_curve_in": "HSE06, DD-r²SCAN, HISS and r²SCAN", "barrier_on_the_curves_eV": {"HSE06": 0.0, "DD-r²SCAN": 0.01, "HISS": 0.03, "r²SCAN": 0.01}, "Marcus's_barrier_eV": {"HSE06": 0.0, "DD-r²SCAN": 0.02, "HISS": 0.05, "r²SCAN": 0.01}, "emitted_light_eV": {"HISS": 0.33}, "absorbed_light_that_frees_the_carrier_eV": {"HSE06": 1.53, "DD-r²SCAN": 1.87, "HISS": 2.1, "r²SCAN": 1.24}, "doubts_on_the_cross_section": "A value over 2.1e-13 cm² passes what s-wave scattering allows at 300 K, so it only shows that the capture is very fast.", "direct_multiphonon_cross_section_at_300_K_cm²": {"HSE06": 4.5e-12, "DD-r²SCAN": 3.5e-12, "HISS": 1.5e-12, "r²SCAN": 2.5e-12}, "its_range_among_the_hybrids_in_decades": 0.5, "in_HSE06": {"coupling_eV_per_u½Å": 0.12, "coupling_taken_at": "Cd_Ga–Ga_i(+1)", "Sommerfeld_factor_at_300_K": 15.0, "coefficient_at_300_K_cm³_per_s": 0.00012, "cross_section_cm²": {"150 K": 1.1e-11, "450 K": 2.6e-12}, "its_activation_energy_near_300_K_eV": -0.04}}, "hole_capture": {"reaction": "Cd_Ga–Ga_i(+1) + h⁺ → Cd_Ga–Ga_i(+2)", "centre": "repulsive", "energy_released_eV": {"HSE06": 2.44, "DD-r²SCAN": 2.6, "HISS": 2.77, "r²SCAN": 1.81}, "Marcus's_barrier_eV": {"HSE06": 0.88, "DD-r²SCAN": 0.91, "HISS": 1.0, "r²SCAN": 0.42}, "emitted_light_eV": {"HSE06": 1.68, "DD-r²SCAN": 1.82, "HISS": 1.96, "r²SCAN": 1.13}, "its_width_at_0_K_eV": {"HSE06": 0.35, "DD-r²SCAN": 0.35, "HISS": 0.37, "r²SCAN": 0.34}, "absorbed_light_that_frees_the_carrier_eV": {"HISS": 3.73}, "doubts_on_the_cross_section": "In HSE06 the capture releases over three times its relaxation energy, where one vibration gives far too little, and other routes usually take over.", "direct_multiphonon_cross_section_at_300_K_cm²": {"HSE06": "under 1e-24", "DD-r²SCAN": "under 1e-24", "HISS": "under 1e-24", "r²SCAN": 8.6e-24}, "in_HSE06": {"coupling_eV_per_u½Å": 0.015, "coupling_taken_at": "Cd_Ga–Ga_i(+1)", "Sommerfeld_factor_at_300_K": 0.0056}}, "agreement_between_methods": {"the_level_lies": {"in the gap's upper half": "HSE06, DD-r²SCAN, HISS and r²SCAN"}, "the_lower_barrier_on_the_curves_is": {"the electron's": "HSE06, DD-r²SCAN, HISS and r²SCAN"}, "the_electron's_capture_is": {"not inverted": "HSE06 and r²SCAN", "inverted": "DD-r²SCAN and HISS"}, "the_hole's_capture_is": {"inverted": "HSE06, DD-r²SCAN, HISS and r²SCAN"}, "range_of_λ_among_the_hybrids_as_percent_of_its_mean": 12}, "atoms_in_HSE06": {"orbital_that_takes_the_carrier": "By Löwdin's projections at x = 0.5 and one k-point, which can make like atoms differ, it has 32% on Ga1 (mostly s), 8% on N6 (mostly p), 8% on N5 (mostly p), 5% on N7 (mostly p) and 5% on N1 (mostly p), and 8% on the half of the atoms that is furthest from the defect.", "bonds_and_near_distances_that_change_most_Å_from_+2_to_+1": ["N6–Ga1 2.348 → 2.735", "N5–Ga1 2.380 → 2.741", "N1–Cd1 2.451 → 2.590", "Ga5–Ga1 2.718 → 2.601", "Ga4–Ga1 2.605 → 2.515", "Ga3–N4 2.079 → 2.167"], "columns": "atom | place at x = 0, in Å from the defect's middle | move to x = 1, in Å | moments at x = 0 and 1, in μB | Bader charges likewise", "nearest_atoms": ["Ga1 | -0.90 -0.50 0.64 | -0.01 -0.02 0.23 | 0.00 0.27 | 1.61 1.14", "Cd1 | 0.90 0.50 -0.64 | -0.18 -0.09 -0.04 | 0.00 0.04 | 0.97 0.94", "N1 | 0.47 0.28 1.77 | 0.03 0.01 0.14 | 0.00 0.07 | -1.68 -1.68", "N2 | 2.58 1.49 -1.15 | -0.11 -0.07 0.04 | 0.00 0.00 | -1.60 -1.63", "N3 | -2.54 0.27 1.57 | -0.04 0.03 0.08 | 0.00 0.06 | -1.71 -1.70", "N4 | -1.04 -2.33 1.56 | 0.01 -0.05 0.09 | 0.00 0.06 | -1.71 -1.70", "N5 | 0.46 -1.65 -0.94 | 0.11 -0.10 -0.13 | 0.00 0.10 | -1.63 -1.62", "N6 | -1.19 1.22 -0.94 | -0.04 0.16 -0.14 | 0.00 0.10 | -1.63 -1.62", "Ga2 | -2.87 0.39 -0.49 | 0.12 -0.03 -0.02 | 0.00 0.03 | 1.65 1.63", "Ga3 | -1.10 -2.67 -0.49 | 0.04 0.12 -0.03 | 0.00 0.03 | 1.65 1.63", "N7 | -2.63 -1.52 -0.96 | -0.05 -0.02 -0.07 | 0.00 0.06 | -1.68 -1.66", "Ga4 | 0.66 -1.59 2.42 | 0.04 -0.02 0.04 | 0.00 0.00 | 1.67 1.66", "Ga5 | -2.72 -1.56 2.35 | -0.02 -0.01 0.03 | 0.00 0.00 | 1.68 1.66"]}, "curves_in_HSE06": {"columns": "x | Q in u½Å | the cell's energy in eV above its own minimum, of Cd_Ga–Ga_i(+2) | of Cd_Ga–Ga_i(+1). Brackets mark a point that the curve leaves out, as one charge's electrons are changing their state there or before it, and a dash one that wasn't obtained.", "points": ["-1.49 | -6.13 | 2.669 | –", "-1.19 | -4.87 | 1.461 | –", "-0.85 | -3.49 | 0.654 | (1.495)", "-0.46 | -1.90 | 0.169 | (0.982)", "0.00 | 0.00 | 0.000 | (0.618)", "0.25 | 1.03 | 0.041 | 0.399", "0.50 | 2.05 | 0.160 | 0.192", "0.75 | 3.08 | 0.352 | 0.050", "1.00 | 4.11 | 0.617 | 0.000", "1.42 | 5.83 | 1.239 | 0.154", "1.83 | 7.50 | 2.069 | 0.609", "2.24 | 9.21 | 3.183 | 1.405", "2.68 | 11.00 | 4.653 | 2.602"]}, "host_crystal": {"primitive_cell_Å": ["3.1839 0.0000 0.0000", "-1.5920 2.7574 0.0000", "0.0000 0.0000 5.1846"], "supercell_matrix": [[3, -1, 1], [-2, -3, 2], [1, -2, -2]], "nearest_image_Å": 12.6, "means_over_directions_in_r²SCAN": {"optical_permittivity": 5.43, "static_permittivity": 9.95, "mean_longitudinal_optical_phonon_meV": 91}, "masses_of_one_band_and_valley_in_HSE06": {"electron": {"density_of_states": 0.2, "harmonic_mean": 0.2}, "hole": {"density_of_states": 1.4, "harmonic_mean": 0.51}}}, "notes_on_the_results": {"notes_with_values_in_HSE06_unless_they_name_another_method": ["This Cd_Ga–Ga_i(+2) lies 0.42 eV above the lowest that was found at that charge, and so is metastable. The level between the two charges' lowest states is at 2.87 eV from the valence band's edge.", "Cd_Ga–Ga_i(+1) is never the lowest charge (a negative U), by at least 0.13 eV: +2 and 0 are equal at 2.74 eV from the valence band's edge."]}, "run_times": ["HSE06 relaxation and search for lower electronic states in our DFT code, 4 runs (157 atoms): 21 to 26 s each on one H100.", "HSE06 in our DFT code: both charges' relaxations, the points of both curves, and the searches for lower electronic states (157 atoms): 165 s on one H100.", "HSE06 relaxation of the perfect supercell, and band edges in the primitive cell, in our DFT code (156 atoms): 19 s on one H200.", "HSE06 electron–phonon couplings with the band edges in our DFT code (157 atoms): 116 s on one H100.", "DD-r²SCAN in our DFT code: both charges' relaxations, the points of both curves, and the searches for lower electronic states (157 atoms): 176 s on one H100.", "DD-r²SCAN relaxation of the perfect supercell, and band edges in the primitive cell, in our DFT code (156 atoms): 17 s on one H200.", "HISS in our DFT code: both charges' relaxations, the points of both curves, and the searches for lower electronic states (157 atoms): 244 s on one H100.", "HISS relaxation of the perfect supercell, and band edges in the primitive cell, in our DFT code (156 atoms): 28 s on one H200.", "r²SCAN in our DFT code: both charges' relaxations, the points of both curves, and the searches for lower electronic states (157 atoms): 763 s on 32 vCPUs (AMD EPYC 9755).", "r²SCAN relaxation of the perfect supercell, and band edges in the primitive cell, in our DFT code (156 atoms): 12 s on one H200."]}